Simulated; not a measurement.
{"formula": "Ca2Mg2NiAs3", "space_group": "P6_3/mmc", "property": "orbital make-up of the electronic states", "method": {"name": "r²SCAN, with Löwdin's projections of the states", "program": "our DFT code", "known_error": "In our tests on 61 crystals, our DFT code and VASP agreed within 0.05 eV on a centre and 1 point on a share nine times in ten, but another choice of orbitals often changes a share by 10 to 60% of itself, and typically moves a centre by 0.1 eV, or by 0.3 for an early metal's d and 0.7 for a metal's p."}, "notes": ["Our DFT code projects the states on free atoms' orbitals, made orthogonal by Löwdin's method, and our own script averages over energy, so counts and shares are approximate.", "A shell's centre is the mean energy of the middle 80% of its filled states, over all its element's atoms, and its marks are the means around their 10% and 90% points. Its count includes its share of the bonds, so a formally empty shell has one too.", "Energies are from the Fermi level, and states are counted down to −12 eV, or −17 for As 4s and As 4p. A shell may have gaps between its marks, so its centre is a mean and needn't be a level. Weight in a distant band can pull a mark far out, and the centre too.", "Densities of states are of both spins, and are converged to about 5%, except beside narrow peaks and in dips. Those at the Fermi level are averaged over about 0.1 eV, so beside a steep edge they take in its tail.", "The rest of the states lies in shells that aren't named, such as most elements' outer s, or in no orbital, as between the atoms. Most metals' empty p shells aren't projected on, so their neighbours' counts and shares take in part of that weight.", "The empty d shell of Ca is projected on for the shares, and not for the counts.", "The d shell of Ca is wide enough to take in part of the neighbours' states, so its weight at the Fermi level can be too high."], "caution": "The crystal's structure or ground state is in some doubt; see the notes after the results.", "values": {"filled_shells": {"Ni 3d": {"electrons_per_atom": 9.0, "centre_eV": -1.29, "lower_mark_eV": -2.8, "upper_mark_eV": -0.5}, "As 4s": {"electrons_per_atom": 1.8, "centre_eV": -10.64, "lower_mark_eV": -11.2, "upper_mark_eV": -8.7}, "As 4p": {"electrons_per_atom": 4.8, "centre_eV": -2.52, "lower_mark_eV": -4.2, "upper_mark_eV": -0.9}}, "states_at_the_fermi_level_per_eV_per_atom": 0.31, "mean_states_per_eV_per_atom_in_ranges_from_the_fermi_level": {"−1.5 to 0 eV": 0.79, "−0.3 to 0 eV": 0.28, "0 to 0.3 eV": 0.25, "0 to 1.5 eV": 0.088}, "shares_at_the_fermi_level_percent": {"Ni 3d": 60, "As 4p": 25, "Ca 3d": 9, "As 4s": 1, "the rest": 6}, "states_at_the_fermi_level_per_eV_per_atom_of_its_element": {"Ca 3d": 0.11, "Ni 3d": 1.5, "As 4s": 0.005, "As 4p": 0.2}}, "structure": {"cell": {"a": 4.201, "c": 22.575}, "sites": [["Ca", "4e", 0, 0, 0.1612], ["Mg", "4f", "1/3", "2/3", 0.5421], ["Ni", "2c", "1/3", "2/3", 0.25], ["As", "2d", "1/3", "2/3", 0.75], ["As", "4f", "1/3", "2/3", 0.0804]], "relaxed_in": "r²SCAN", "starting_structure": "a calculated one, made by putting other elements into a structure from the Materials Project or the Crystallography Open Database and relaxing it with the learned potential PET-OMat"}, "ground_state": {"method": "r²SCAN", "program": "our DFT code", "energy_above_hull_meV_per_atom": 45, "magnetic_order": "ferromagnetic", "kind_of_order_is_decided_in_this_method": false}, "notes_on_the_results": {"notes": ["Within 1.5 eV of the Fermi level the density of states, per eV and atom and averaged over about 0.1 eV, is highest (1.64) at −0.90 eV. It stays above half of that from −1.33 to −0.63 eV. Within 1.5 eV of the Fermi level it is lowest (0.008) at +1.25 eV.", "The remaining notes are on the crystal's structure and ground state.", "The magnetic order is undecided, since the lowest states are too close to rank with confidence. DFT often gives a metal weak moments that the real one lacks, so this one's may not be real."]}, "run_times": {"this_property": ["Our DFT code, r²SCAN single point with density of states, 2 runs (16 atoms, 300 k-points, 972-point k-mesh for the density of states, spin-polarised): 55 to 68 s each on 16 vCPUs.", "Of these, the runs added for the analysis of the shells (methods run: r²SCAN) used 15 vCPU-minutes.", "Of these, the runs added for the analysis of the Fermi level (methods run: r²SCAN) used 18 vCPU-minutes.", "A calculation may also rest on runs that weren't added for it."]}}